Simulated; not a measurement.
{"property": "formation energy and charge levels of a defect in a 2D semiconductor or insulator", "host": "monolayer WSe₂ (2H)", "formula": "WSe2", "defect": "As on a site of W", "symbol": "As_W", "series": ["Atoms on a site of W, in monolayer WSe₂, with what is put in changing", "Monolayers with As on the site of a cation, with the host changing"], "method": "Plane-wave PAW DFT in our DFT code, on a free-standing monolayer that repeats only in its plane, with no symmetry and no vibrations. r²SCAN+rVV10 made 75 rough relaxations in a cell of 48 sites at one k-point, from different sites, remade bonds, random moves and net spins, and from the lowest neutral shapes among 120 relaxations in the learned potential PET-MAD and in another. r²SCAN+rVV10 relaxed the lowest few at each charge in the main cell of 108 sites at Γ, and HSE06, which has no dispersion here, relaxed the lowest few of those, and each charge's shape at the next. r²SCAN+rVV10 also tried HSE06's lowest. rev-vdW-DF2 relaxed only r²SCAN+rVV10's lowest, or failing that HSE06's. Each of these three functionals has its own lattice, which is held. Forces were brought under 0.025 eV/Å. The charges from −2 to +2 were tried. The screened hybrid is a single point on HSE06's structure. It is r²SCAN with a share of exact exchange that follows the sheet's calculated screening, from 6% at short range to 100% at long range. Spin–orbit coupling is only in the values that name it, which are single points with any moment along the normal. Each listed charge's lowest state in the main cell was tested by our DFT code's search for lower electronic states. A charged cell is corrected to a lone defect by our own form of the dielectric-slab correction (after Komsa and others, Phys. Rev. X 4, 031044), with r²SCAN+rVV10's static polarisabilities and the far atoms' potentials.", "lab_check_and_known_error": "This kind missed its lab check for levels, sites and ionisation energies, and passed it for the type of doping. The levels were measured by tunnelling in Mo and W dichalcogenides on substrates, while these sheets are free, and are themselves uncertain by 0.1 to 0.35 eV. With spin–orbit shifts added, HSE06's one-electron levels missed 21 measured depths by 0.30 eV on average (14% of the gap, against a mark of 10%), mostly by being shallower, and ordered 87% of clearly different pairs rightly. Its charge transition levels missed 12 by 0.29 eV (15%), the screened hybrid's by 0.27 (14%), and both ordered only 55% rightly. HSE06 had the measured type of doping in 24 of 26 cases, and the site, shape or spin in 10 of 14, some of them measured on thicker crystals, and two hosts' ionisation energies missed by 3% on average. Before doubtful measurements were set aside those were 25 of 29, 10 of 15 and, for three hosts, 6%. No formation energy was checked against a measurement. In r²SCAN+rVV10, and mostly in Mo and W dichalcogenides, a cell about twice as large moved formation energies and levels by 0.02 eV on average (under 1% of the mean energy or gap), though a shallow carrier's can move by 0.2. In that functional VASP repeated 49 formation energies to 0.02 eV on average (0.7% of their mean size), and 99 levels to under 0.01 eV (0.3% of the gap). In 59 cases from across this kind, a search with three times the starts found an HSE06 state that was over 0.1 eV lower (4% of a typical gap) at 10 of 195 charges, by up to 0.85 eV, though at none in a Mo or W dichalcogenide.", "definitions": "A defect counts as named while its guests stay near their sites and no other atom leaves its own by most of a bond. Other defects of the same atoms, such as swaps, weren't searched in full. Charge transition levels are thermodynamic, between the lowest shapes and spins found at each charge, and include the weakly screened energy of charging a sheet in vacuum. Of the band gaps, only the screened hybrid's and G₀W₀'s have that energy too, so a level just beyond another method's edge (a negative depth) can be inside a free sheet's gap. The screened hybrid's depths can be a few tenths of an eV too large, as its gap is mostly wider than G₀W₀'s and lacks spin–orbit coupling. A substrate or a dielectric would narrow the gap, and make donors and acceptors shallower. A carrier spreads over the cell if its mean weight on the outer half of the atoms is over 60% of that on all. A charge that is only such a carrier isn't counted, and a method that doesn't hold a charge has no value for its levels. A defect that is positive at mid-gap acts as a donor, and one that is negative as an acceptor, while a neutral one may still be a deep trap. There two charges are given where a level lies within 0.1 eV, and a neutral defect's spread carrier counts as given up. The screening length is 2π times the in-plane polarisability. One-electron levels are Kohn–Sham eigenvalues above that method's valence band, aligned by the far atoms with no charge correction. They're among the ten bands on either side of the last filled one, less those that spread over the cell. Without spin or spin–orbit coupling each holds two electrons. HSE06's solid reservoirs have r²SCAN+rVV10's cells, which are scaled to its own minimum unless they hold layers, chains or molecules. In a limit that is rich in one of the host's elements, the monolayer sets the other's, and no further compound is considered. A method in which the monolayer is unstable against its elements has no such limits. Heights count from the bent sheet, and nearest atoms are in Å from the defect's middle, with z along the normal. Moments are Hirshfeld's. A small v is a vacancy.", "notes": ["In r²SCAN+rVV10 the level to the charge +2 lies well inside the valence band, and isn't listed.", "In HSE06 the charge +1 is stable over less than 0.15 eV, which is within the method's error.", "In the screened hybrid the charge -2 is stable over less than 0.15 eV, which is within the method's error."], "host_values": {"lattice_constants_Å": {"HSE06": [3.287], "r²SCAN+rVV10": [3.299], "rev-vdW-DF2": [3.304]}, "bonds_in_HSE06_Å": {"W–Se": [2.52]}, "band_gap_eV": {"HSE06": 2.08, "screened hybrid": 2.58, "r²SCAN+rVV10": 1.7, "rev-vdW-DF2": 1.6, "r²SCAN+rVV10 with spin–orbit coupling": 1.41, "G₀W₀ from r²SCAN, on HSE06's structure": 2.35}, "valence_band_from_the_vacuum_eV": {"HSE06": -5.47, "screened hybrid": -5.77, "r²SCAN+rVV10": -5.34, "rev-vdW-DF2": -5.31, "r²SCAN+rVV10 with spin–orbit coupling": -5.09}, "static_screening_length_in_r²SCAN+rVV10_Å": 44.1, "formation_energy_eV_per_formula_unit": {"HSE06": -1.94, "r²SCAN+rVV10": -1.62, "rev-vdW-DF2": -1.48}}, "formation_energy_when_neutral_eV": {"from solid As (R-3m) and bcc W": {"HSE06": 4.81, "r²SCAN+rVV10": 4.44, "rev-vdW-DF2": 4.21}, "on the two limits": "They are lower bounds, since a guest's own compounds with the host's elements may form first, which can raise them by several eV.", "W-rich, with As from solid As (R-3m)": {"HSE06": 4.81, "r²SCAN+rVV10": 4.44, "rev-vdW-DF2": 4.21}, "Se-rich, with As from solid As (R-3m)": {"HSE06": 2.87, "r²SCAN+rVV10": 2.81, "rev-vdW-DF2": 2.73}}, "charge_with_the_Fermi_level_at_mid_gap": {"HSE06": "0 or -1", "screened hybrid": "0 or -1", "r²SCAN+rVV10": "0 or -1", "rev-vdW-DF2": "0 or -1"}, "charges_stable_within_the_gap": {"HSE06": [1, 0, -1], "screened hybrid": [1, 0, -1, -2]}, "charge_transition_levels": [{"transition": "(+1/0)", "from_the_vacuum_eV": {"HSE06": -5.34, "screened hybrid": -5.36, "r²SCAN+rVV10": -5.34, "rev-vdW-DF2": -5.34, "r²SCAN+rVV10 with spin–orbit coupling": -5.25}, "above_the_valence_band_eV": {"HSE06": 0.13, "screened hybrid": 0.41, "r²SCAN+rVV10": 0.0, "rev-vdW-DF2": -0.03, "r²SCAN+rVV10 with spin–orbit coupling": -0.16}, "below_the_conduction_band_eV": {"HSE06": 1.95, "screened hybrid": 2.17, "r²SCAN+rVV10": 1.7, "rev-vdW-DF2": 1.63, "r²SCAN+rVV10 with spin–orbit coupling": 1.57}}, {"transition": "(0/-1)", "from_the_vacuum_eV": {"HSE06": -4.36, "screened hybrid": -4.38, "r²SCAN+rVV10": -4.41, "rev-vdW-DF2": -4.5, "r²SCAN+rVV10 with spin–orbit coupling": -4.37}, "above_the_valence_band_eV": {"HSE06": 1.12, "screened hybrid": 1.38, "r²SCAN+rVV10": 0.93, "rev-vdW-DF2": 0.82, "r²SCAN+rVV10 with spin–orbit coupling": 0.72}, "below_the_conduction_band_eV": {"HSE06": 0.96, "screened hybrid": 1.19, "r²SCAN+rVV10": 0.77, "rev-vdW-DF2": 0.78, "r²SCAN+rVV10 with spin–orbit coupling": 0.7}}, {"transition": "(-1/-2)", "from_the_vacuum_eV": {"HSE06": -3.25, "screened hybrid": -3.26, "r²SCAN+rVV10": -3.24, "rev-vdW-DF2": -3.29, "r²SCAN+rVV10 with spin–orbit coupling": -3.22}, "above_the_valence_band_eV": {"HSE06": 2.22, "screened hybrid": 2.51, "r²SCAN+rVV10": 2.1, "rev-vdW-DF2": 2.02, "r²SCAN+rVV10 with spin–orbit coupling": 1.87}, "below_the_conduction_band_eV": {"HSE06": -0.15, "screened hybrid": 0.07, "r²SCAN+rVV10": -0.4, "rev-vdW-DF2": -0.42, "r²SCAN+rVV10 with spin–orbit coupling": -0.45}}], "agreement_of_the_methods": "HSE06, r²SCAN+rVV10 and rev-vdW-DF2 agree on the sign of the formation energy from the elements, and span 0.60 eV, or 12% of the largest. HSE06, screened hybrid, r²SCAN+rVV10 and rev-vdW-DF2 agree on its charge at mid-gap, though a level lies close to there. From the vacuum, the 4 functionals' (+1/0) levels span 0.02 eV, or 1% of HSE06's gap. From the vacuum, the 4 functionals' (0/-1) levels span 0.14 eV, or 7% of HSE06's gap. From the vacuum, the 4 functionals' (-1/-2) levels span 0.05 eV, or 2% of HSE06's gap.", "states": [{"charge": 1, "method": "HSE06", "net_spin_μB": 0, "structure": "One As lies 0.57 Å sideways from a site of W, with 4 Se at 2.52 Å and 2 W at 2.88 Å. From it, that site's other neighbours are 2 Se at 3.08 Å.", "Bader_charges_e": ["As +0.48"], "one_electron_levels_in_the_gap_eV": {"HSE06": ["0.67: empty, 68% on W, 31% on Se", "1.19: empty, 52% on Se, 44% on W", "1.85: empty, 73% on W, 26% on Se"], "r²SCAN+rVV10 with spin–orbit coupling": ["0.23 (×2): empty", "0.64 (×2): empty", "1.24 (×2): empty"]}, "charge_correction_eV": 0.72, "nearest_atoms": ["As 0.00 0.00 0.00", "Se 0.55 1.80 1.68", "Se -1.28 -1.37 1.68", "Se 0.55 1.80 -1.67", "Se -1.28 -1.37 -1.67", "Se 2.27 -1.31 1.62", "Se 2.27 -1.31 -1.63", "W -1.20 2.61 0.00", "W -2.86 -0.27 0.00", "W 2.30 -3.20 0.00", "W 3.92 -0.39 0.00", "W 2.14 2.74 0.00", "W -1.30 -3.22 0.00", "Se -2.81 1.62 1.68", "Se -2.81 1.62 -1.68"], "next_states_found": [{"higher_by_eV": {"HSE06": 0.11}, "net_spin_μB": 2, "structure": "One As lies on a site of W, with 6 Se at 2.58 Å."}, {"higher_by_eV": {"HSE06": 0.16}, "net_spin_μB": 0, "structure": "One As lies 0.05 Å sideways from a site of W, with 6 Se at 2.57 (×2) and 2.59 (×4) Å and 1 W at 3.36 Å. Its moments are opposed (a broken-symmetry state), so this isn't a true gap between multiplets."}]}, {"charge": 0, "method": "HSE06", "net_spin_μB": 1, "structure": "One As lies 0.58 Å sideways from a site of W, with 4 Se at 2.51 Å and 2 W at 2.88 Å. From it, that site's other neighbours are 2 Se at 3.04 Å.", "largest_moments_μB": ["W 0.28", "W 0.28", "W 0.20", "W 0.19"], "Bader_charges_e": ["As +0.51"], "one_electron_levels_in_the_gap_eV": {"HSE06": ["0.28: up, filled, 69% on W, 30% on Se", "1.14: up, empty, 56% on Se, 38% on W, 5% on As", "1.85: up, empty, 73% on W, 26% on Se", "0.04: down, filled, 51% on W, 45% on Se", "1.00: down, empty, 68% on W, 30% on Se", "1.43: down, empty, 49% on W, 48% on Se"], "r²SCAN+rVV10 with spin–orbit coupling": ["0.14: filled", "0.43: empty", "0.65: empty", "0.83: empty", "1.27: empty"]}, "nearest_atoms": ["As 0.00 0.00 0.00", "Se 0.55 1.79 1.68", "Se 0.55 1.79 -1.67", "Se -1.28 -1.37 1.68", "Se -1.28 -1.37 -1.67", "Se 2.24 -1.29 1.61", "Se 2.24 -1.29 -1.61", "W -1.19 2.62 0.00", "W -2.87 -0.29 0.00", "W 2.26 -3.19 0.00", "W 3.89 -0.37 0.00", "W 2.16 2.71 0.00", "W -1.27 -3.23 0.00", "Se -2.80 1.62 1.67", "Se -2.80 1.62 -1.67"]}, {"charge": -1, "method": "HSE06", "net_spin_μB": 0, "structure": "One As lies 0.60 Å sideways from a site of W, with 4 Se at 2.51 Å and 2 W at 2.87 Å. From it, that site's other neighbours are 2 Se at 3.01 Å.", "Bader_charges_e": ["As +0.52"], "one_electron_levels_in_the_gap_eV": {"HSE06": ["0.10: up, filled, 89% on Se, 9% on W", "0.17: up, filled, 50% on Se, 45% on W, 5% on As", "0.58: up, filled, 68% on W, 30% on Se", "1.37: up, empty, 52% on Se, 44% on W", "0.10: down, filled, 89% on Se, 9% on W", "0.17: down, filled, 50% on Se, 45% on W, 5% on As", "0.58: down, filled, 68% on W, 30% on Se", "1.37: down, empty, 52% on Se, 44% on W"], "r²SCAN+rVV10 with spin–orbit coupling": ["0.34 (×2): filled", "0.86 (×2): empty"]}, "charge_correction_eV": 0.75, "nearest_atoms": ["As 0.00 0.00 0.00", "Se 0.57 1.79 1.68", "Se 0.57 1.79 -1.68", "Se -1.26 -1.38 -1.68", "Se -1.26 -1.38 1.68", "Se 2.21 -1.28 1.59", "Se 2.21 -1.28 -1.59", "W -2.85 -0.32 0.00", "W -1.15 2.63 0.00", "W 3.88 -0.34 0.00", "W 2.24 -3.19 0.00", "W 2.21 2.68 0.00", "W -1.22 -3.25 0.00", "Se -2.77 1.60 1.66", "Se -2.77 1.60 -1.66"], "next_states_found": [{"higher_by_eV": {"HSE06": 0.19}, "net_spin_μB": 2, "structure": "One As lies 0.53 Å sideways from a site of W, with 4 Se at 2.54 Å and 2 W at 2.90 Å. From it, that site's other neighbours are 2 Se at 3.04 Å."}]}, {"charge": -2, "method": "HSE06", "net_spin_μB": 1, "structure": "One As lies 0.55 Å sideways from a site of W, with 4 Se at 2.53 Å and 2 W at 2.90 Å. From it, that site's other neighbours are 2 Se at 3.00 Å.", "largest_moments_μB": ["W 0.38", "W 0.36", "W -0.11", "W -0.11", "Se 0.10", "Se 0.10"], "Bader_charges_e": ["As +0.56"], "one_electron_levels_in_the_gap_eV": {"HSE06": ["0.12: up, filled, 88% on Se, 9% on W", "0.28: up, filled, 51% on Se, 44% on W, 5% on As", "0.58: up, filled, 66% on W, 32% on Se", "0.98: up, filled, 55% on Se, 40% on W, 5% on As", "0.04: down, filled, 60% on W, 34% on Se, 6% on As", "0.34: down, filled, 88% on Se, 9% on W", "0.40: down, filled, 60% on Se, 33% on W, 7% on As", "0.78: down, filled, 68% on W, 30% on Se", "1.70: down, empty, 49% on Se, 48% on W"], "r²SCAN+rVV10 with spin–orbit coupling": ["0.03: filled", "0.14 (×2): filled", "0.40: filled", "0.55: filled", "0.78: filled", "1.14: empty"]}, "charge_correction_eV": 3.04, "nearest_atoms": ["As 0.00 0.00 0.00", "Se 1.80 -0.46 1.71", "Se 1.80 -0.46 -1.71", "Se -1.81 -0.46 1.71", "Se -1.81 -0.46 -1.71", "Se 0.00 2.52 -1.62", "Se 0.00 2.53 1.62", "W 1.70 -2.34 0.00", "W -1.70 -2.34 0.00", "W 1.64 3.48 0.00", "W -1.64 3.48 0.00", "W 3.41 0.53 0.00", "W -3.41 0.52 0.00", "Se 0.00 -3.23 1.65", "Se 0.00 -3.23 -1.65"]}], "run_times": ["r²SCAN+rVV10 single point in our DFT code (48 atoms): 18 s on 4 vCPUs (AMD EPYC).", "r²SCAN+rVV10 rough relaxations of the search, up to eight in turn, in our DFT code, 17 runs (48 atoms): 51 to 1,568 s each on 4 vCPUs (AMD EPYC 9755).", "relaxations with a learned potential, and not DFT (48 atoms): 3 s on one shared H100.", "relaxations with the learned potential PET-MAD, and not DFT (48 atoms): 70 s on 16 vCPUs (Intel Xeon).", "r²SCAN+rVV10 single point in our DFT code, 6 runs (108 atoms): 36 to 161 s each on 16 vCPUs (AMD EPYC, Intel Xeon 6975P-C, Intel Xeon Platinum 8259CL).", "r²SCAN+rVV10 relaxation in our DFT code, 12 runs (108 atoms): 130 to 250 s each on 16 vCPUs (AMD EPYC 9755, Intel Xeon 6975P-C).", "HSE06 single point in our DFT code (108 atoms): 14 s on one H200.", "HSE06 relaxation in our DFT code, 9 runs (108 atoms): 15 to 31 s each on one H100.", "HSE06 search for a lower electronic state in our DFT code, 4 runs (108 atoms): 44 to 101 s each on one H100.", "r²SCAN+rVV10 search for a lower electronic state in our DFT code, 4 runs (108 atoms): 469 to 827 s each on 16 vCPUs (AMD EPYC 9755, Intel Xeon 6975P-C).", "screened hybrid single point in our DFT code (108 atoms): 24 s on one H100.", "screened hybrid single point with a search for a lower electronic state in our DFT code, 4 runs (108 atoms): 51 to 135 s each on one H100.", "rev-vdW-DF2 single point in our DFT code (108 atoms): 27 s on 16 vCPUs (AMD EPYC).", "rev-vdW-DF2 relaxation with a search for a lower electronic state in our DFT code, 4 runs (108 atoms): 97 to 372 s each on 16 vCPUs (AMD EPYC 9755, Intel Xeon 6975P-C).", "r²SCAN+rVV10 spin–orbit single point in our DFT code (108 atoms): 14 s on one H100.", "r²SCAN+rVV10 spin–orbit single point with a search for a lower electronic state in our DFT code, 4 runs (108 atoms): 22 to 47 s each on one H100."]}